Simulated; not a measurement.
{"formula": "KBiP2S6", "space_group": "P2_1", "property": "piezoelectric response", "method": {"name": "r²SCAN, from the Berry phases and stresses of strained cells, the Born charges and the vibrations at Γ, at 0 K", "program": "dft", "known_error": "In our tests of r²SCAN on three crystals like wurtzite, d₃₃ was 2 to 20% from the measured one, and a soft crystal's coefficients, or those whose electrons' and atoms' parts largely cancel, can be much further off."}, "notes": ["The coefficients are the independent ones of one domain, in Voigt's notation, with x along a and y in the plane of a and b. e is for a held strain, and d for a free crystal. Both change sign in the inverted crystal.", "The values leave out spin–orbit coupling.", "The remaining notes are on the crystal's structure and ground state.", "Without spin–orbit coupling, the gap in r²SCAN of a compound of Pb, Bi or Po can be far wider than the real one, as it is in PbTe and Bi₂Te₃.", "With spin–orbit coupling a gap in r²SCAN is usually too narrow, so it needn't be nearer the real one than the gap without."], "values": {"largest_longitudinal_e_C_per_m2": 1.08, "largest_longitudinal_d_pC_per_N": 77.4, "largest_shear_d_pC_per_N": 86.3, "size_of_hydrostatic_d_pC_per_N": 53.6, "largest_longitudinal_g_mV_m_per_N": 354, "largest_thickness_coupling_k2_percent": 31.9, "largest_shear_thickness_coupling_k2_percent": 18.8, "largest_clamped_film_e31f_C_per_m2": 0.57, "largest_harvesting_figure_GPa": 2.5, "e_C_per_m2": {"e14": 0.05, "e16": -0.43, "e21": -0.67, "e22": -1.08, "e23": -0.25, "e25": -0.01, "e34": -0.1, "e36": -0.11}, "d_pC_per_N": {"d14": 8.0, "d16": -44.0, "d21": -11.3, "d22": -77.4, "d23": 35.1, "d25": -13.3, "d34": -5.5, "d36": -9.8}, "elastic_constants_GPa": {"C11": 34.7, "C12": 9.2, "C13": 12.4, "C22": 18.4, "C23": 12.8, "C33": 27.0, "C44": 14.6, "C55": 10.7, "C66": 10.0, "C15": 0.4, "C25": 0.3, "C35": 4.7, "C46": 1.6}}, "structure": {"cell": {"a": 6.689, "b": 7.558, "c": 9.932, "beta": 92.1}, "sites": [["K", "2a", 0.1976, 0, 0.0026], ["Bi", "2a", 0.2929, 0.7396, 0.4847], ["P", "2a", 0.1873, 0.2886, 0.328], ["P", "2a", 0.2982, 0.511, 0.201], ["S", "2a", 0.0738, 0.7029, 0.7523], ["S", "2a", 0.0905, 0.702, 0.2289], ["S", "2a", 0.155, 0.4019, 0.5153], ["S", "2a", 0.3272, 0.4268, 0.0154], ["S", "2a", 0.4071, 0.0998, 0.3288], ["S", "2a", 0.4489, 0.0887, 0.6903]], "relaxed_in": "r²SCAN", "starting_structure": "a measured one from the Crystallography Open Database"}, "ground_state": {"method": "r²SCAN", "program": "dft", "energy_above_hull_meV_per_atom": 0, "magnetic_order": "none"}, "notes_on_the_results": {"notes": ["The longitudinal e is largest in size along b, at −1.08 C/m². Of that, −0.01 comes from the electrons with the atoms held, and −1.07 from the atoms' shifts.", "A plate's most nearly longitudinal thickness vibration has a coupling k² of up to 31.9%, with the plate's normal along b. Along it, the static permittivity with the cell held is 15.4, and the stiffness against stretching is 18 GPa. A shear thickness vibration's k² is up to 18.8%, with the normal along (x, y, z) = (0.15, 0.82, 0.55). Its motion is along (x, y, z) = (−0.19, −0.62, 0.76), with an e of 0.40 C/m² in size and a stiffness at zero field of 5.6 GPa. The static permittivity along that normal is 14.1.", "In a film that its substrate holds in the plane, the transverse coefficient e₃₁,f, which is the charge on its faces for a stretch in the plane, is up to 0.57 C/m² in size, with the film's normal along (x, y, z) = (0.07, 0.62, 0.78). With that normal, e₃₁,f is −0.57 C/m² for a stretch along (x, y, z) = (−0.09, 0.79, −0.61), against −0.34 for one across that. Of the −0.57, −0.06 comes from the electrons with the atoms held, and −0.51 from the atoms' shifts. The harvesting figure e₃₁,f²/ε is up to 2.5 GPa, with the normal along (x, y, z) = (0.03, 0.59, 0.81), where the film's relative permittivity is 14.3.", "In size, the largest longitudinal d is 77.4 pC/N, along b. The largest voltage coefficient g of a plate with electrodes on its faces, which is d over the free crystal's permittivity, both along its normal, is 354 mV m/N, along b. The largest shear coefficient of any cut is 86.3 pC/N in size, with the field along (x, y, z) = (0.00, 0.81, 0.59), and the shear in a plane that contains the field. The hydrostatic coefficient, which is the polarisation that an equal pressure on all sides gives, is 53.6 pC/N in size. The least principal strain coefficient for a field along the polar axis is too unsure to count as a result, since a small error in the forces would change it by more than a quarter. The smaller entries of d are as uncertain, though the largest is firm.", "Those oversensitive figures came out as follows: the least principal strain coefficient −36.0 pC/N."]}, "run_times": {"this_property": ["r²SCAN DFPT Γ-point phonons, permittivity and Born charges with their ground state (20 atoms, 36 k-points, further k-points of its own for the field's response): 98 s on 16 vCPUs (AMD EPYC).", "r²SCAN single point with Berry-phase polarisation, 5 runs (20 atoms, 48 k-points): 31 to 37 s each on 4 vCPUs (AMD EPYC), summing to 2.8 min.", "r²SCAN single point with Berry-phase polarisation, 4 runs (20 atoms, 48 k-points): 13 to 16 s each on 16 vCPUs (AMD EPYC), summing to 58 s.", "Together these used 53 vCPU-minutes."]}}